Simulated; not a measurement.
{"material": "ZrO2 with Ga on 12.5% of the cation sites and F on 6.25% of the anion sites, stress-free", "series": ["Fluorite oxides with 4 Ga on cation sites and 4 F on anion sites, in a cell of 32 formula units, stress-free: the host changes", "ZrO2 with 4 X on cation sites and 4 F on anion sites, in a cell of 32 formula units, stress-free: the element X changes", "ZrO2 with n Ga on cation sites and n F on anion sites, in a cell of 32 formula units, stress-free: the number n changes"], "method": "Plane-wave PAW DFT in our DFT code, with static nuclei, in a neutral periodic cell of 32 formula units, Zr28Ga4O60F4. Structures were searched with the learned potential PET-MAD, which also proposed the steps, and relaxed on r²SCAN+rVV10's forces at the k-point (¼, ¼, ¼). Values in r²SCAN, PBEsol and LDA are each relaxed again in that functional, on its own lattice, and HSE06's are single points on the r²SCAN+rVV10 structures. Energies, gaps and charges are taken on four k-points that include Γ, after a search for lower electronic states, which also tries spin in the main method, and in the others if the gap is narrow. A gap is between the last filled and the first empty level there, a defect's included. The smooth cutoff is centred at 570 eV, or 510 eV in HSE06. The cell's edges are free and its angles held, but for the monoclinic phase's own. The polar phase's long axis is a, its polar and spacer layers alternate along b, and its polar axis is c. Space groups are those of the pure oxides. Each phase was tested for a plateau by relaxing its atoms further, towards 0.001 eV/Å, and then its cell if they moved, and any fall of over 0.5 meV per formula unit was kept. The cations are in one fixed quasi-random arrangement. Coordinations are Hoppe's effective ones, with their weighted bond lengths. PET-MAD tried each compensating vacancy or guest anion on each site in turn, separately in each stress-free phase. The search for the tetragonal phase leans against forms in which Hf and Zr lose their eighth bond, and of two searches for a sevenfold phase, one that keeps it whole is preferred to one that half collapses. Two cells' levels are lined up by the mean electrostatic potential at their O atoms. There is no vibrational, surface or interface energy.", "known_errors": ["The checks against measurements give mean differences, for r²SCAN+rVV10 unless another method is named. Our marks were set beforehand. A value's is in brackets, and changes between compositions or stresses have to be within 50% of their size, with 80% going the right way.", "The polar phase's lattice constants, against measured ones of HfO2 with Ce, Y or Zr and of ZrO2: 0.6% off on 16 values (mark 1%). This met our marks.", "The HSE06 gap, against a film of Hf0.5Zr0.5O2: 6% too high on 1 value (mark 10%). This met our marks.", "The tetragonal phase's energy over the monoclinic's at 0 K, against the heats of that change in hot HfO2 and ZrO2: 28% too high on 2 values (mark 30%); the change is 98% off. This missed our marks.", "Whether the dopants with which one lab found a high remanent polarisation (Y, La, Sr, Ba, Nd, Sm and Er) favour polar over monoclinic HfO2, at 6.25%, more than those with a low one (Al, Ga, In, Mg, Co and Ni): 42 of 42 pairs go the right way. This met our marks. The order within either group wasn't tested.", "Which way HfO2's phases move with more Y, Sr, Ba, Mg or Ce, against experiment: 5 of 6 go the right way. This met our marks. The wrong one is Mg's.", "Other dopants weren't checked, nor the effects of vacancies or strain.", "VASP's r²SCAN+rVV10 differs by 6% on 23 energies (of 36 meV per formula unit on average).", "In undoped crystals, on 33 energies (of 47 meV per formula unit on average), the differences from the RPA are 6% for r²SCAN+rVV10, 33% for r²SCAN, 13% for PBEsol, 35% for LDA and 50% for HSE06.", "A doped cell's stress-free phases are searched twice, the second time harder. So a lower form may remain.", "Another quasi-random arrangement of the dopants changed 84 energies between phases by 24% on average, and 28 meV per formula unit at most."], "energy_over_the_polar_phase_meV_per_formula_unit": {"monoclinic (P2₁/c)": {"r²SCAN+rVV10": -25.4, "r²SCAN": -37.9, "PBEsol": -41.7, "LDA": -31.4, "HSE06": -51.1, "methods_agree_on_the_sign": "yes"}, "antipolar orthorhombic (Pbca)": {"r²SCAN+rVV10": 12.6, "r²SCAN": 19.1, "PBEsol": 11.5, "LDA": 8.3, "HSE06": 21.7, "methods_agree_on_the_sign": "yes"}, "tetragonal (P4₂/nmc)": {"r²SCAN+rVV10": -11.5, "r²SCAN": -8.9, "PBEsol": -9.6, "LDA": -19.5, "HSE06": -6.5, "methods_agree_on_the_sign": "yes"}}, "lowest_of_these": {"r²SCAN+rVV10": "monoclinic", "r²SCAN": "monoclinic", "PBEsol": "monoclinic", "LDA": "monoclinic", "HSE06": "monoclinic"}, "r²SCAN+rVV10_over_the_polar_phase_in_two_other_quasi_random_arrangements_searched_once_meV_per_formula_unit": [{"monoclinic": -29.7, "antipolar": 10.3, "tetragonal": -4.1}, {"monoclinic": -32.6, "antipolar": 6.8, "tetragonal": -12.1}], "changes": {"from": "ZrO2, stress-free", "the monoclinic (P2₁/c) phase's energy over the polar phase's, in meV per formula unit": {"r²SCAN+rVV10": 8.8, "r²SCAN": 12.5, "PBEsol": 11.0, "LDA": 8.1, "HSE06": 11.6, "methods_agree_on_the_sign": "yes"}, "the antipolar orthorhombic (Pbca) phase's energy over the polar phase's, in meV per formula unit": {"r²SCAN+rVV10": 26.4, "r²SCAN": 29.1, "PBEsol": 22.7, "LDA": 21.5, "HSE06": 29.1, "methods_agree_on_the_sign": "yes"}, "the tetragonal (P4₂/nmc) phase's energy over the polar phase's, in meV per formula unit": {"r²SCAN+rVV10": -38.3, "r²SCAN": -39.3, "PBEsol": -35.6, "LDA": -29.6, "HSE06": -38.2, "methods_agree_on_the_sign": "yes"}, "the polar phase's gap, in eV": {"r²SCAN+rVV10": 0.03, "r²SCAN": 0.07, "PBEsol": 0.01, "LDA": -0.04, "HSE06": 0.03, "methods_agree_on_the_sign": "no"}, "the polar phase's last filled and first empty levels, in eV": {"HSE06": [-0.02, 0.01]}}, "phases": {"polar orthorhombic (Pca2₁)": {"search": "PET-MAD relaxed 427 starts, of which 214 kept this phase, and r²SCAN+rVV10 refined 18.", "r²SCAN+rVV10": {"a_b_c_A": [5.297, 5.031, 5.079], "volume_per_cation_site_A3": 33.83, "by_element": {"Ga": {"coordination": 5.1, "bond_A": 1.972, "bader_charge_e": 2.02}, "Zr": {"coordination": 6.4, "bond_A": 2.131, "bader_charge_e": 2.69}, "O": {"coordination": 3.2, "bond_A": 2.108, "bader_charge_e": -1.34}, "F": {"coordination": 2.5, "bond_A": 2.203, "bader_charge_e": -0.8}}, "mean_anion_shifts_from_fluorite_A": {"tetragonal_along_a": 0.388, "polar_along_c": 0.214, "antipolar_along_c": 0.252}, "rms_shift_from_the_pure_phase_A": 0.2}, "r²SCAN": {"a_b_c_A": [5.32, 5.042, 5.093]}, "PBEsol": {"a_b_c_A": [5.283, 5.024, 5.071]}, "LDA": {"a_b_c_A": [5.229, 4.988, 5.03]}, "gap_eV": {"r²SCAN+rVV10": 4.43, "r²SCAN": 4.47, "PBEsol": 3.88, "LDA": 3.86, "HSE06": 5.55}, "lowest_sites_found": [{"what": "F", "bonded_sites": ["Ga", "Zr", "Zr"], "nearest_dopant_A": 2.1}, {"what": "F", "bonded_sites": ["Ga", "Zr", "Zr"], "nearest_dopant_A": 2.1}, {"what": "F", "bonded_sites": ["Ga", "Zr", "Zr"], "nearest_dopant_A": 2.2}, {"what": "F", "bonded_sites": ["Ga", "Zr", "Zr"], "nearest_dopant_A": 2.2}]}, "monoclinic (P2₁/c)": {"search": "PET-MAD relaxed 251 starts, of which 251 kept this phase, and r²SCAN+rVV10 refined 18.", "r²SCAN+rVV10": {"a_b_c_A": [5.353, 5.121, 5.139], "angles_deg": [90.0, 90.0, 98.8], "volume_per_cation_site_A3": 34.8, "by_element": {"Ga": {"coordination": 5.0, "bond_A": 1.974, "bader_charge_e": 2.02}, "Zr": {"coordination": 6.5, "bond_A": 2.13, "bader_charge_e": 2.69}, "O": {"coordination": 3.3, "bond_A": 2.111, "bader_charge_e": -1.33}, "F": {"coordination": 2.5, "bond_A": 2.168, "bader_charge_e": -0.79}}}, "r²SCAN": {"a_b_c_A": [5.366, 5.134, 5.153], "angles_deg": [90.0, 90.0, 98.9]}, "PBEsol": {"a_b_c_A": [5.335, 5.115, 5.147], "angles_deg": [90.0, 90.0, 99.2]}, "LDA": {"a_b_c_A": [5.289, 5.076, 5.108], "angles_deg": [90.0, 90.0, 99.2]}, "gap_eV": {"r²SCAN+rVV10": 4.24, "r²SCAN": 4.25, "PBEsol": 3.63, "LDA": 3.63, "HSE06": 5.35}, "last_filled_and_first_empty_levels'_shifts_from_the_polar_phase_eV": {"HSE06": [-0.03, -0.23]}, "lowest_sites_found": [{"what": "F", "bonded_sites": ["Ga", "Zr", "Zr"], "nearest_dopant_A": 2.0}, {"what": "F", "bonded_sites": ["Ga", "Zr", "Zr"], "nearest_dopant_A": 2.1}, {"what": "F", "bonded_sites": ["Ga", "Zr", "Zr"], "nearest_dopant_A": 2.0}, {"what": "F", "bonded_sites": ["Ga", "Zr", "Zr"], "nearest_dopant_A": 2.1}]}, "antipolar orthorhombic (Pbca)": {"search": "PET-MAD relaxed 251 starts, of which 251 kept this phase, and r²SCAN+rVV10 refined 18.", "r²SCAN+rVV10": {"a_b_c_A": [5.242, 5.019, 5.076], "volume_per_cation_site_A3": 33.39, "by_element": {"Ga": {"coordination": 4.9, "bond_A": 1.979, "bader_charge_e": 2.01}, "Zr": {"coordination": 6.8, "bond_A": 2.143, "bader_charge_e": 2.69}, "O": {"coordination": 3.3, "bond_A": 2.118, "bader_charge_e": -1.34}, "F": {"coordination": 2.5, "bond_A": 2.225, "bader_charge_e": -0.81}}}, "r²SCAN": {"a_b_c_A": [5.254, 5.033, 5.09]}, "PBEsol": {"a_b_c_A": [5.234, 5.012, 5.067]}, "LDA": {"a_b_c_A": [5.193, 4.974, 5.025]}, "gap_eV": {"r²SCAN+rVV10": 4.21, "r²SCAN": 4.2, "PBEsol": 3.65, "LDA": 3.68, "HSE06": 5.34}, "last_filled_and_first_empty_levels'_shifts_from_the_polar_phase_eV": {"HSE06": [0.01, -0.2]}, "lowest_sites_found": [{"what": "F", "bonded_sites": ["Ga", "Zr", "Zr"], "nearest_dopant_A": 2.1}, {"what": "F", "bonded_sites": ["Ga", "Zr", "Zr"], "nearest_dopant_A": 2.1}, {"what": "F", "bonded_sites": ["Ga", "Zr", "Zr"], "nearest_dopant_A": 2.1}, {"what": "F", "bonded_sites": ["Ga", "Zr", "Zr"], "nearest_dopant_A": 2.1}]}, "tetragonal (P4₂/nmc)": {"search": "PET-MAD relaxed 251 starts, of which 251 kept this phase, and r²SCAN+rVV10 refined 18.", "r²SCAN+rVV10": {"a_b_c_A": [5.246, 5.061, 5.066], "volume_per_cation_site_A3": 33.63, "by_element": {"Ga": {"coordination": 4.3, "bond_A": 1.905, "bader_charge_e": 2.01}, "Zr": {"coordination": 6.4, "bond_A": 2.136, "bader_charge_e": 2.69}, "O": {"coordination": 3.1, "bond_A": 2.1, "bader_charge_e": -1.34}, "F": {"coordination": 2.2, "bond_A": 2.144, "bader_charge_e": -0.81}}, "rms_shift_from_the_pure_phase_A": 0.26, "share_of_Hf_and_Zr_with_eight_bonds_of_those_that_vacancies_allow": 0.71}, "r²SCAN": {"a_b_c_A": [5.27, 5.073, 5.077]}, "PBEsol": {"a_b_c_A": [5.229, 5.054, 5.059]}, "LDA": {"a_b_c_A": [5.165, 5.014, 5.02]}, "gap_eV": {"r²SCAN+rVV10": 4.56, "r²SCAN": 4.59, "PBEsol": 4.01, "LDA": 4.0, "HSE06": 5.71}, "last_filled_and_first_empty_levels'_shifts_from_the_polar_phase_eV": {"HSE06": [-0.09, 0.07]}, "lowest_sites_found": [{"what": "F", "bonded_sites": ["Ga", "Zr", "Zr", "Zr"], "nearest_dopant_A": 2.1}, {"what": "F", "bonded_sites": ["Ga", "Ga", "Zr", "Zr"], "nearest_dopant_A": 2.1}, {"what": "F", "bonded_sites": ["Zr", "Zr", "Zr", "Zr"], "nearest_dopant_A": 4.1}, {"what": "F", "bonded_sites": ["Zr", "Zr", "Zr", "Zr"], "nearest_dopant_A": 4.1}]}, "non-polar orthorhombic (Pbcn)": {"search": "PET-MAD relaxed 595 starts, of which 42 kept this phase, and r²SCAN+rVV10 refined 7.", "not_found": "In r²SCAN+rVV10 it relaxed to a structure nearer to the tetragonal phase. It ended 0.23 Å rms from the pure tetragonal phase, with 0 atoms over 0.7 Å from its sites, and 12% of the way to the polar phase. That end lies at +3.0 meV per formula unit from the polar phase."}}, "r²SCAN+rVV10_structure_of_the_polar_phase": {"cell_A": [[10.594, 0.0, 0.0], [0.0, 10.061, 0.0], [0.0, 0.0, 10.158]], "fractional_positions": {"Ga": "0.0103 0.0053 0.0128; 0.2177 0.5001 0.2609; 0.5281 0.5090 0.4960; 0.5041 0.7133 0.7234", "Zr": "0.0135 0.0107 0.4940; 0.9864 0.2391 0.2421; 0.9767 0.2367 0.7521; 0.0190 0.5082 0.0009; 0.0086 0.5030 0.5021; 0.9902 0.7473 0.2501; 0.9896 0.7505 0.7518; 0.2400 0.0112 0.2475; 0.2239 0.0223 0.7477; 0.2674 0.2630 0.0228; 0.2657 0.2515 0.4987; 0.2357 0.5088 0.7443; 0.2703 0.7255 0.0015; 0.2608 0.7306 0.4817; 0.5064 0.0113 0.0173; 0.5104 0.0013 0.4997; 0.4923 0.2642 0.2659; 0.4721 0.2304 0.7583; 0.5240 0.5148 0.9853; 0.4846 0.7370 0.2470; 0.7352 0.0067 0.2479; 0.7230 0.0017 0.7534; 0.7594 0.2434 0.0000; 0.7624 0.2372 0.4956; 0.7367 0.5089 0.2475; 0.7514 0.5125 0.7515; 0.7716 0.7519 0.9990; 0.7626 0.7424 0.5011", "O": "0.1425 0.1425 0.1251; 0.1142 0.1442 0.3736; 0.1313 0.1521 0.6255; 0.0866 0.1116 0.8748; 0.0761 0.4007 0.1702; 0.1784 0.4114 0.4274; 0.0649 0.4077 0.6784; 0.1829 0.4085 0.9198; 0.1515 0.6332 0.1297; 0.0998 0.6398 0.3790; 0.1431 0.6445 0.6250; 0.1169 0.6453 0.8769; 0.0765 0.9039 0.1588; 0.1753 0.9007 0.4101; 0.0715 0.9093 0.6671; 0.3948 0.1295 0.1366; 0.3636 0.1158 0.3814; 0.3773 0.0981 0.6320; 0.3451 0.1140 0.8856; 0.3228 0.3638 0.1880; 0.4336 0.3581 0.4393; 0.3187 0.3414 0.6780; 0.4308 0.3498 0.9245; 0.4071 0.6260 0.0991; 0.3379 0.6194 0.3369; 0.4024 0.6120 0.5984; 0.3713 0.6172 0.8528; 0.3312 0.8660 0.1426; 0.4203 0.8466 0.4135; 0.6394 0.1418 0.1286; 0.6125 0.1379 0.3785; 0.6259 0.1379 0.6303; 0.5942 0.1383 0.8837; 0.5749 0.4094 0.1619; 0.6717 0.3976 0.4160; 0.6858 0.4103 0.9169; 0.6481 0.6439 0.1180; 0.6023 0.6352 0.3710; 0.6464 0.6150 0.6128; 0.6178 0.6495 0.8579; 0.5711 0.9058 0.1774; 0.6767 0.9039 0.4239; 0.5596 0.8822 0.6679; 0.6758 0.9112 0.9330; 0.8908 0.1055 0.1109; 0.8641 0.1068 0.3673; 0.8818 0.1038 0.6181; 0.8348 0.1275 0.8581; 0.8225 0.3433 0.1729; 0.9274 0.3411 0.4196; 0.8153 0.3465 0.6639; 0.9312 0.3474 0.9228; 0.8969 0.6105 0.1279; 0.8553 0.6079 0.3788; 0.8941 0.6145 0.6287; 0.8700 0.6152 0.8780; 0.8223 0.8439 0.1765; 0.9270 0.8462 0.4243; 0.8146 0.8401 0.6803; 0.9362 0.8594 0.9239", "F": "0.1917 0.8902 0.9064; 0.3077 0.8476 0.6657; 0.4298 0.8542 0.9080; 0.5662 0.4001 0.6863"}}, "run_times": ["one phase's search with PET-MAD, and its r²SCAN+rVV10 relaxations in our DFT code, 20 runs (96 atoms): 648 to 4,484 s each on 8 vCPUs (AMD EPYC, Intel Xeon).", "tighter r²SCAN+rVV10 relaxations of the phases in our DFT code, 12 runs (96 atoms): 47 to 166 s each on 8 vCPUs (AMD EPYC, Intel Xeon).", "r²SCAN+rVV10 single points in our DFT code, with a search for lower electronic states and Bader charges (96 atoms): 1,460 s on 8 vCPUs (Intel Xeon).", "the phases, bands and saddle relaxed again in r²SCAN, in our DFT code, with steps from PET-MAD (96 atoms): 718 s on 8 vCPUs (Intel Xeon).", "tighter r²SCAN relaxations of the phases in our DFT code (96 atoms): 464 s on 8 vCPUs (Intel Xeon).", "r²SCAN single points in our DFT code, with a search for lower electronic states (96 atoms): 1,161 s on 8 vCPUs (Intel Xeon).", "the phases, bands and saddle relaxed again in PBEsol, in our DFT code, with steps from PET-MAD (96 atoms): 695 s on 8 vCPUs (Intel Xeon).", "tighter PBEsol relaxations of the phases in our DFT code (96 atoms): 145 s on 8 vCPUs (AMD EPYC).", "PBEsol single points in our DFT code, with a search for lower electronic states (96 atoms): 256 s on 8 vCPUs (Intel Xeon).", "the phases, bands and saddle relaxed again in LDA, in our DFT code, with steps from PET-MAD (96 atoms): 723 s on 8 vCPUs (Intel Xeon).", "tighter LDA relaxations of the phases in our DFT code (96 atoms): 107 s on 8 vCPUs (Intel Xeon).", "LDA single points in our DFT code, with a search for lower electronic states (96 atoms): 85 s on 8 vCPUs (AMD EPYC).", "HSE06 single points in our DFT code, with a search for lower electronic states (96 atoms): 2,472 s on 16 vCPUs (AMD EPYC 9755).", "r²SCAN+rVV10 single points in our DFT code, with a search for lower electronic states, 2 runs (96 atoms): 157 to 302 s each on 8 vCPUs (Intel Xeon).", "HSE06 single points in our DFT code, with a search for lower electronic states (96 atoms): 12 s on one H100."]}